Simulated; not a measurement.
{"formula": "MgRuO4", "space_group": "Pnc2", "property": "lattice thermal conductivity", "of": {"temperature_K": 300}, "method": {"name": "the phonons' Boltzmann equation with three-phonon, four-phonon and isotope scattering but none by electrons or spins, and wave-like tunnelling between branches, on forces from r²SCAN", "program": "The DFT code, phono3py 4.13 and FourPhonon 1.3, with our own scripts for the force constants", "known_error": "In our test on six metals, against the lattice's part in published calculations that have the electrons' scattering, three came within 15% and three were about 2 to 4 times too high, and four carbides and nitrides that we checked for their high values were 4 to 9 times too high."}, "notes": ["The crystal is taken as perfectly ordered, and any mixing of its elements on one kind of site, as in a solid solution, would usually lower the conductivity, and greatly if their masses differ widely.", "The conductivity is a mean over directions, for the perfect lattice as it is at 0 K, whether or not that survives to this temperature.", "The force constants were fitted to the forces in 116 randomly displaced supercells, without the long-range forces of Born charges, which need a gap.", "The forces are those of the antiferromagnetic state that was calculated, at 0 K. Heat that the spins carry is left out, and so is their scattering of phonons. That scattering would lower the lattice's part, above all where the spins are disordered.", "In r²SCAN the crystal has no gap, or one of under 0.1 eV. Heat that electrons carry, which is most of a good metal's, is left out, and so is their scattering of phonons. In our test, InAs, InSb and black phosphorus, whose calculated gaps are under 0.1 eV, came within 13% of their measured conductivities. Cu, TiC and θ-TaN came within 15% of the lattice's part in published calculations that have that scattering, but W was 4 times as high. Al was about 2 to 3.5 times as high as published even without it. TiN, HfN, TaC and NbC, which were checked for their high values, were 4 to 9 times as high as published lattice parts.", "The strongest bonds set the cubic forces' share, which says little of a loosely held atom.", "The carriers' medians are weighted by the heat that each mode carries, and that of the free path needn't be the product of the other two. These medians follow whichever modes still carry the heat, so more scattering can raise them.", "Branches are counted from the lowest at each wavevector.", "The phonons' mesh has 891 wavevectors, and a listed mode's share of the heat is that of all its equivalent wavevectors together. The modes nearest Γ also stand for the longer waves that the mesh misses, so their shares, and those of the lowest frequencies, depend on the mesh.", "Tunnelling between branches is in the conductivity, and is left out of the shares of the heat and of the medians.", "An element's sites are numbered in the order in which the structure lists them.", "The heat capacity and the diffusivity too are the vibrations' alone.", "The supercells' electrons are smeared by 0.2 eV, which weakens any anomaly that comes from the Fermi surface.", "Wavevectors q are in the reciprocal axes of the conventional cell.", "The remaining notes are on the crystal's structure and ground state.", "Without a U, r²SCAN can turn an insulating oxide or halide with moments into a metal.", "r²SCAN can give a metal moments that are too large, or that the real one lacks, and can choose the wrong order."], "caution": "Some of these results are doubtful; see the notes after them.", "structure": {"cell": {"a": 5.055, "b": 4.494, "c": 5.57}, "sites": [["Mg", "2a", 0, 0, 0], ["Ru", "2b", 0.5, 0, 0.3114], ["O", "4c", 0.1896, 0.2097, 0.2848], ["O", "4c", 0.3478, 0.744, 0.5444]], "relaxed_in": "r²SCAN", "starting_structure": "a calculated one from the Alexandria database"}, "values": {"conductivity_W_per_m_K": 9.4, "conductivity_by_axis_W_per_m_K": {"a": 7.3, "b": 9.2, "c": 12}, "isotopically_pure_conductivity_W_per_m_K": 9.5, "conductivity_in_100_nm_grains_W_per_m_K": 6.5, "conductivity_by_axis_within_one_100_nm_grain_W_per_m_K": {"a": 4.6, "b": 6.5, "c": 8.4}, "frequency_below_which_heat_is_carried_in_100_nm_grains_cm-1": {"50%": 112, "90%": 259}, "percent_of_heat_by_the_lowest_three_branches_in_100_nm_grains": 70, "lattice_thermal_diffusivity_mm2_per_s": 3.2, "isochoric_heat_capacity_MJ_per_m3_K": 2.94, "heat_carriers": {"median_free_path_nm": 28, "median_speed_km_per_s": 3.7, "median_lifetime_ps": 6.2, "percent_of_heat_capacity_that_carries_half_the_heat": 1.2}, "frequency_below_which_heat_is_carried_cm-1": {"50%": 87, "90%": 220}, "percent_of_heat_by_frequency_cm-1": {"0 to 50": 22, "50 to 100": 34, "100 to 150": 22, "150 to 200": 10, "200 to 250": 5, "250 to 300": 3, "over 300": 5}, "percent_of_heat_by_branch": {"1": 32, "2": 21, "3": 25, "4": 4, "5": 4, "6": 2, "7 to 36": 11}, "modes_that_carry_the_most_heat": [{"branch": 3, "at": "q = (1/9, 0, 0)", "equivalent_wavevectors": 2, "frequency_cm-1": 54, "speed_km_per_s": 7.1, "lifetime_ps": 31, "percent_of_heat": 2.6}, {"branch": 3, "at": "q = (0, 1/11, 0)", "equivalent_wavevectors": 2, "frequency_cm-1": 42, "speed_km_per_s": 5.8, "lifetime_ps": 47, "percent_of_heat": 2.4}, {"branch": 1, "at": "q = (0, 0, 1/9)", "equivalent_wavevectors": 2, "frequency_cm-1": 25, "speed_km_per_s": 3.9, "lifetime_ps": 110, "percent_of_heat": 2.3}, {"branch": 1, "at": "q = (1/9, 1/11, 1/9)", "equivalent_wavevectors": 8, "frequency_cm-1": 41, "speed_km_per_s": 3.7, "lifetime_ps": 34, "percent_of_heat": 2.2}, {"branch": 3, "at": "q = (1/9, 0, 1/9)", "equivalent_wavevectors": 4, "frequency_cm-1": 70, "speed_km_per_s": 6.7, "lifetime_ps": 17, "percent_of_heat": 2.1}, {"branch": 1, "at": "q = (0, 1/11, 1/9)", "equivalent_wavevectors": 4, "frequency_cm-1": 30, "speed_km_per_s": 3.2, "lifetime_ps": 78, "percent_of_heat": 2.0}, {"branch": 1, "at": "q = (1/9, 0, 0)", "equivalent_wavevectors": 2, "frequency_cm-1": 28, "speed_km_per_s": 3.7, "lifetime_ps": 82, "percent_of_heat": 1.9}, {"branch": 3, "at": "q = (0, 0, 1/9)", "equivalent_wavevectors": 2, "frequency_cm-1": 49, "speed_km_per_s": 7.3, "lifetime_ps": 24, "percent_of_heat": 1.9}], "heat_capacity_weighted_anharmonic_linewidth_percent_of_frequency": 1.7, "cubic_forces_at_classical_thermal_displacements_percent_of_harmonic": 16, "four_phonon_percent_of_heat_carrying_phonons_scattering": 4, "tunnelling_percent_of_conductivity": 4}, "ground_state": {"method": "r²SCAN", "program": "dft", "energy_above_hull_meV_per_atom": 76, "magnetic_order": "antiferromagnetic"}, "notes_on_the_results": {"notes": ["The conductivity would be 4% higher without four-phonon scattering, and 2% lower in the relaxation-time approximation.", "Our own correction for the longest sound waves, which phono3py's mesh samples poorly, gives 12% of the conductivity.", "The grains' walls are taken to scatter every phonon. The conductivity in grains includes 0.41 W/(m K) of tunnelling, which was calculated again with the walls' scattering added to the modes' widths. The values by axis within one grain include tunnelling.", "Tunnelling isn't calculated again for the mean values without four-phonon scattering and with one isotope of each element, but is held at 0.40 W/(m K).", "By the fitted force constants, the lowest optical mode at Γ is 132 cm⁻¹, with 70% of its kinetic energy on Ru and 22% on O (19% on O1); and the lowest mode of the waves that double the cell, at q = (1/2, 0, 0), is 76 cm⁻¹, moving the atoms mostly along c, with 85% of its kinetic energy on Ru and 15% on O (12% on O2). A mode can be low because its atoms are heavy, so these shares needn't show which atom is held most loosely. But a separate calculation by frozen waves gave 18 cm⁻¹ for the lowest optical mode at Γ. So at least one of the two calculations is off there, and the conductivity may be too.", "In its harmonic spectrum, by frozen waves, a mode at Γ or on the zone's boundary is too soft, beside the calculation's noise, to be sure of its frequency or that it's real.", "The remaining notes are on the crystal's structure and ground state.", "The ground state leaves out spin–orbit coupling, which is strong on Ru, and can change or remove the moments, and with them the order and any gap."]}, "run_times": {"this_property": ["Drawing of randomly displaced supercells: 2 s on 4 vCPUs (Intel Xeon).", "r²SCAN single point, 122 runs (spin-polarised): from 31 s (36 atoms, 48 k-points) to 2.8 min (60 atoms, 80 k-points) on 16 vCPUs (AMD EPYC), summing to 2.3 h.", "phono3py and FourPhonon, phonon Boltzmann transport with three-phonon scattering and randomly sampled four-phonon processes, after a fit of force constants to given forces (12 atoms, 891 three-phonon q-points): 8.3 min on 16 vCPUs (AMD EPYC).", "Together these used 39 vCPU-hours."]}}